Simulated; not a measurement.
{"formula": "SrRuO3", "space_group": "P2_1/m", "property": "Mössbauer parameters", "of": {"nucleus": "99Ru"}, "method": {"name": "r²SCAN", "program": "dft", "known_error": "In our tests its isomer shifts missed 11 measured ones by 0.06 mm/s on average, of a range of 1.9."}, "notes": ["The parameters are for atoms at rest. Velocities are for the γ ray of 89.4 keV. The coupling is eQVzz, for the excited level's tabulated quadrupole moment Q of +231 mb (Stone, IAEA, INDC(NDS)-0833, 2021).", "The hyperfine field rests on the calculated magnetic order, leaves out its orbital and dipolar parts, which can be as large, and isn't given as a value. In our tests on two oxides, with parallel spins, it was 0.9 and 2.9 times the measured one.", "The isomer shift is against Ru metal, from the density at the nucleus by a straight line that is fitted to the measured shifts of 11 sites. Four of those are complex ions, which we calculated in salts of our own choice. We haven't compared this nucleus's calculated couplings with measured ones.", "The gradients are those of the magnetic state, whose order, uneven filling of the orbitals or slight distortion can give a site a gradient or an asymmetry that the structure's symmetry forbids.", "The gradient at Ru depends on how its open d shell is filled, which spin–orbit coupling, left out here, can change. In our tests on four salts of Fe with nearly degenerate d orbitals, the splittings were mostly 1.6 to 3 times too large.", "The remaining notes are on the crystal's structure and ground state.", "r²SCAN can choose the wrong magnetic order, or give one to a crystal that really has none."], "caution": "The crystal's structure or ground state is in some doubt; see the notes after the results.", "values": {"sites": {"Ru": {"isomer_shift_mm_per_s": -0.25, "quadrupole_coupling_mm_per_s": 0.33, "Vzz_1e21_V_per_m2": 4.27, "asymmetry": 0.24, "Vzz_axis": "along c", "contact_hyperfine_field_T": null}}}, "structure": {"cell": {"a": 6.19, "b": 3.241, "c": 6.656, "beta": 101.65}, "sites": [["Sr", "2e", 0.1771, 0.25, 0.2772], ["Ru", "2e", 0.6689, 0.25, 0.1635], ["O", "2e", 0.1388, 0.25, 0.8735], ["O", "2e", 0.5487, 0.25, 0.8483], ["O", "2e", 0.7573, 0.25, 0.4417]], "relaxed_in": "r²SCAN", "starting_structure": "a calculated one from the Alexandria database"}, "ground_state": {"method": "r²SCAN", "program": "dft", "energy_above_hull_meV_per_atom": 67, "magnetic_order": "antiferromagnetic"}, "notes_on_the_results": {"notes": ["At Ru the calculation gives a contact hyperfine field of size 32.3 T.", "By Löwdin's projections, Ru's d orbitals hold 6.27 electrons, and dxy + dx²−y² − (dxz + dyz)/2 − dz² is +0.41, with z along the axis of Vzz. These counts move charge from anions to cations, so they compare only between sites with like neighbours, and to about 0.03 electron. A positive imbalance makes Vzz more positive, but uneven p orbitals, which aren't counted, often outweigh it.", "The remaining notes are on the crystal's structure and ground state.", "The crystal lies 67 meV per atom above another structure of this formula, one from the Materials Project in space group Pnma.", "Without a U, the gap in r²SCAN of a compound with moments on an open d shell can be several times too narrow.", "The ground state leaves out spin–orbit coupling, which is strong on Ru, and can change or remove the moments, and with them the order and any gap."]}, "run_times": {"this_property": ["r²SCAN single point with electric field gradients (20 atoms, 144 k-points, spin-polarised): 16 s on 16 vCPUs (AMD EPYC).", "r²SCAN single point (20 atoms, 144 k-points, spin-polarised): 31 s on 16 vCPUs (AMD EPYC).", "Together these used 13 vCPU-minutes."]}}